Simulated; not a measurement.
{"formula": "La3Zn4Si4", "space_group": "Immm", "property": "plasma frequency and Fermi velocity", "method": {"name": "r²SCAN", "program": "The DFT code and BoltzTraP2 26.3.1", "known_error": "In our tests on 28 metals, its plasma frequencies missed the measured ones by 13% in the median and were mostly too high, most of all in the magnets Fe and FeSn, at 1.7 and 2.6 times the measured."}, "notes": ["BoltzTraP2 interpolated the bands from 410 irreducible k-points. The sums over the Fermi surface are at 300 K, without spin–orbit coupling. The plasma frequency is Drude's, unscreened. All electrons are taken to have one mean free path λ, which isn't calculated. Correlations that make electrons heavier are left out."], "structure": {"cell": {"a": 4.226, "b": 4.336, "c": 24.64}, "sites": [["La", "2a", 0, 0, 0], ["La", "4j", 0.5, 0, 0.1469], ["Zn", "4i", 0, 0, 0.2495], ["Zn", "4j", 0.5, 0, 0.4047], ["Si", "4i", 0, 0, 0.4517], ["Si", "4j", 0.5, 0, 0.3067]], "relaxed_in": "r²SCAN", "starting_structure": "a calculated one from the Open Quantum Materials Database"}, "values": {"plasma_frequency_eV": 2.79, "rms_fermi_velocity_1e5_m_per_s": 4.43, "resistivity_times_mean_free_path_1e-16_ohm_m2": 29.9, "lowest_plasma_frequency_eV": 2.59, "highest_plasma_frequency_eV": 3.13, "resistivity_times_mean_free_path_along_best_axis_1e-16_ohm_m2": 24.0, "resistivity_times_mean_free_path_along_worst_axis_1e-16_ohm_m2": 34.2}, "ground_state": {"method": "r²SCAN", "program": "dft", "energy_above_hull_meV_per_atom": 5, "magnetic_order": "none"}, "notes_on_the_results": {"notes": ["The plasma frequency is 3.13 eV along a, 2.63 along b and 2.59 along c, with a root mean square of 2.79. On their own k-mesh, these sums have 0.31 states per eV and atom at the Fermi level.", "The resistivity times λ is 24.0 × 10⁻¹⁶ Ω m² along a, 34.0 along b and 34.2 along c, with a harmonic mean of 29.9."]}, "run_times": {"this_property": ["r²SCAN single point with band energies, 5 runs (11 atoms, 200 k-points): from 10 s (bands at 75 k-points) to 22 s (bands at 410 k-points) on 16 vCPUs (AMD EPYC), summing to 78 s.", "BoltzTraP2, band interpolation and Boltzmann transport, 3 runs (11 atoms, 4 bands): from 2 s (75 irreducible k-points) to 4 s (410 irreducible k-points) on 4 vCPUs (AMD EPYC), summing to 8 s.", "Together these used 21 vCPU-minutes."]}}